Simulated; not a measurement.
{"formula": "Zn4SeS3", "space_group": "P-43m", "property": "a dopant's or impurity's charge states, levels and formation energy", "of": {"defect": "V on Zn's site"}, "series": ["Guests on Zn's site in Zn4SeS3 (P-43m)", "V on Zn's site in different crystals"], "results": {"r²SCAN": {"method": {"name": "r²SCAN supercell at one k-point, searched from several starting structures in PBEsol, corrected for its size, and set against HSE06's band edges, with the energies of the states that are stable or nearly so from a larger supercell of 96 atoms", "program": "VASP 6.6.1 for the supercells and the alignment of the band edges, and our DFT code for the host's permittivities, gap in HSE06 and competing phases, with our own scripts for the search, the relaxations and the size correction", "known_error": "As it's run here, against 45 measured levels of 3d metals on a site (19 in Si or Ge), this method was 0.21 eV off on average, or 17% of the gap (101% at worst), and mostly too high, where guessing mid-gap is 24% off. Any that it didn't find in the gap (8) count as at its edge. That missed our pass mark, since it often mistook the change from one guest to another. As it's run here, 30 levels of 3d metals were 0.19 eV from measured ones on average, or 22% of their mean depth, and mostly too high. Any that it didn't find in the gap (1) count as at its edge. The tests of the method as it's run here weren't blind: the calculation, and our rules for which values count, were refined after results on those cases had been seen, though nothing was fitted to them. With earlier builds and no larger supercell, a blind test passed our mark on 28 levels of Ti to Cu, nearly all in tetrahedral semiconductors, whose depths were 0.18 eV from measured ones on average (21% of the mean depth), though both in gaps of over 3.5 eV were 0.8 eV too high. Formation energies were checked only for 8 interstitial 3d metals in Si, and were 0.43 eV (16%) from measured ones on average, and mostly too low.", "formation_energies": "They are VASP's, all lowered by 0.05 eV, which is our DFT code's difference from it on single points at a charge of +1, each with its own elements. That is because VASP's PAW files here are lighter."}, "values": {"host_band_gap_in_HSE06_eV": 3.03, "stable_charges": [1, 0], "transition_levels": [{"charges": "+1/0", "above_valence_band_eV": 1.76, "below_conduction_band_eV": 1.27}], "formation_energy_with_fermi_level_at_valence_band_top_eV": {"+3": 0.09, "+2": -0.38, "+1": -0.44, "0": 1.32, "-1": 4.53, "-2": 7.88}, "formation_energy_with_fermi_level_in_mid_gap_eV": 1.08, "growth_for_these_energies": {"favours_the_defect": "most", "chemical_potentials_from_elements_at_0_K_eV": {"V": -0.69, "Zn": 0.0}, "in_equilibrium_with": ["the phases into which the crystal would decompose, in its place", "solid ZnS from the Materials Project", "solid VS from the Materials Project"]}, "unpaired_electrons": {"+1": 2, "0": 3}}, "bader_charges": {"method": "Bader's partition of r²SCAN's density in our DFT code, on VASP's structures and spins, in units of e. They are usually much smaller than formal charges.", "by_the_cell's_charge": {"+1": {"guest": 1.52, "atom_that_it_replaces": 0.93, "nearest_neighbours": [{"element": "Se", "count": 1, "mean_charge": -0.87, "in_the_perfect_crystal": -0.84}, {"element": "S", "count": 3, "mean_charge": -1.0, "in_the_perfect_crystal": -0.97}]}, "0": {"guest": 1.3, "atom_that_it_replaces": 0.93, "nearest_neighbours": [{"element": "Se", "count": 1, "mean_charge": -0.91, "in_the_perfect_crystal": -0.84}, {"element": "S", "count": 3, "mean_charge": -1.06, "in_the_perfect_crystal": -0.97}]}}}, "second_code": {"method": "Our DFT code repeated the stable states in r²SCAN as single points on VASP's structures and spins, with its own PAW files and its own energies of the elements. It then searched each for a lower electronic state, with the spin free and the atoms held. The structures, the band edges, any change in a larger supercell and any hydrogen-like estimate are taken from the first calculation, so those aren't checked.", "levels_above_valence_band": {"(+1/0)": {"VASP_eV": 1.76, "dft_eV": 1.78, "difference_as_percent_of_the_gap": 0.5}}, "formation_energy_from_the_elements_in_mid_gap": {"VASP_eV": 0.43, "dft_eV": 0.39, "difference_as_percent": -10.6}, "search_by_charge": {"+1": "It found no state more than 0.05 eV lower.", "0": "It found no state more than 0.05 eV lower."}}}, "HSE06": {"method": {"name": "HSE06 supercell at one k-point, with the atoms relaxed from where r²SCAN left them after a search in PBEsol, and corrected for its size, with r²SCAN's changes of energy in a larger supercell of 96 atoms", "program": "Our DFT code, after the semilocal runs in VASP 6.6.1, with our own scripts for the search, the relaxations and the size correction", "known_error": "As it's run here, against 45 measured levels of 3d metals on a site (19 in Si or Ge), this method was 0.18 eV off on average, or 16% of the gap (101% at worst), where guessing mid-gap is 24% off. Any that it didn't find in the gap (7) count as at its edge. That missed our pass mark, since it often mistook the change from one guest to another. As it's run here, 30 levels of 3d metals were 0.18 eV from measured ones on average, or 21% of their mean depth. Any that it didn't find in the gap (5) count as at its edge. The tests of the method as it's run here weren't blind: the calculation, and our rules for which values count, were refined after results on those cases had been seen, though nothing was fitted to them."}, "values": {"host_band_gap_eV": 3.03, "stable_charges": [1, 0], "transition_levels": [{"charges": "+1/0", "above_valence_band_eV": 1.62, "below_conduction_band_eV": 1.42}], "capture_of_a_carrier": {"charge_before": 0, "captures": "hole", "zero_phonon_line_eV": 1.62, "relaxation_energy_eV": 0.45, "mean_phonon_energy_meV": 33, "huang_rhys_factor": 13.7, "classical_barrier_to_nonradiative_capture_eV": 0.76, "emission_peak_if_radiative_eV": 1.17, "emission_width_at_300_K_eV": 0.38}}}, "DD-RSH-CAM": {"method": {"name": "DD-RSH-CAM supercell at one k-point, with the atoms relaxed from where r²SCAN left them after a search in PBEsol, and corrected for its size, with r²SCAN's changes of energy in a larger supercell of 96 atoms", "program": "Our DFT code, after the semilocal runs in VASP 6.6.1, with our own scripts for the search, the relaxations and the size correction", "known_error": "As it's run here, against 42 measured levels of 3d metals on a site (19 in Si or Ge), this method was 0.23 eV off on average, or 19% of the gap (89% at worst), where guessing mid-gap is 24% off. Any that it didn't find in the gap (7) count as at its edge. That missed our pass mark, since it often mistook the change from one guest to another. It gave no value for 3 more. As it's run here, 27 levels of 3d metals were 0.44 eV from measured ones on average, or 51% of their mean depth. We count that as a miss. Any that it didn't find in the gap (7) count as at its edge. It gave no value for 3 more, which may be the harder ones. The tests of the method as it's run here weren't blind: the calculation, and our rules for which values count, were refined after results on those cases had been seen, though nothing was fitted to them."}, "values": {"host_band_gap_eV": 3.71, "stable_charges": [1, 0], "transition_levels": [{"charges": "+1/0", "above_valence_band_eV": 1.83, "below_conduction_band_eV": 1.88}], "capture_of_a_carrier": {"charge_before": 1, "captures": "electron", "zero_phonon_line_eV": 1.88, "relaxation_energy_eV": 0.51, "mean_phonon_energy_meV": 36, "huang_rhys_factor": 14.1, "classical_barrier_to_nonradiative_capture_eV": 0.93, "emission_peak_if_radiative_eV": 1.37, "emission_width_at_300_K_eV": 0.41}}}}, "formation_energy_from_the_elements_in_mid_gap": {"about": "The guest comes from its element at 0 K, and any atom that it replaces returns to its own, so no compound limits their chemical potentials. The Fermi level is in the middle of HSE06's gap, and each method has its own lowest charge there. The elements have r²SCAN's structures and magnetic orders in each method, but for weak moments and moves worth under 0.05 eV, and any change that r²SCAN found in a larger supercell is added in each. Unless it's noted otherwise, the r²SCAN and rev-vdW-DF2 values are VASP's, shifted by our DFT code's difference from it on single points in r²SCAN. The HSE06 value comes from the same code and supercells as its levels, with no dispersion forces. The rev-vdW-DF2 value comes from single points in VASP on r²SCAN's structures and spins, at each charge within 0.5 eV of the lowest in r²SCAN. HSE06's and rev-vdW-DF2's formation energies haven't been checked against measurements. HSE06's value rests on elemental V, and a hybrid is poorly suited to a metal with partly filled d bands.", "r²SCAN": {"program": "VASP, shifted towards our DFT code", "charge": 1, "energy_eV": 0.39}, "HSE06": {"program": "our DFT code", "charge": 1, "energy_eV": -0.2, "by_charge_with_fermi_level_at_valence_band_top_eV": {"+1": -1.72, "0": -0.1}}, "rev-vdW-DF2": {"program": "VASP, shifted towards our DFT code", "charge": 1, "energy_eV": 0.95}, "agreement": {"on_the_sign": "they disagree", "spread_eV": 1.15, "spread_as_percent_of_the_mean_size": 224}}, "explaining_quantities": {"about": "These are for the first supercell, and the charges that came out stable, except those whose energy is only an estimate. Each functional relaxes from the last one's structure, and stops once it's predicted to gain under 8 meV more (16 in r²SCAN, after its first step), so distances may be a few hundredths of an Å off its own minimum, or still the last one's. One k-point can split bonds that should be equal, by as much as 6% for a soft centre in a narrow gap, and so a splitting of that size doesn't show a real distortion. A guest's move off its site may be false too. Orbitals are Kohn–Sham ones at the supercell's one k-point, which misses the band edges, and count from that functional's own valence-band top with no correction for the cell's charge, so they aren't transition levels. The nearest atoms needn't all be bonded.", "host_band_edges_on_r²SCAN's_structure_with_the_mean_potentials_aligned": {"r²SCAN": {"valence_band_top_eV": 0.0, "conduction_band_bottom_eV": 2.4}, "HSE06": {"valence_band_top_eV": -0.42, "conduction_band_bottom_eV": 2.62}}, "host_static_permittivity_in_r²SCAN_principal_values": [8.8, 8.8, 8.8], "r²SCAN": {"moments_and_shares": "within VASP's atomic spheres", "nearest_atoms_of_the_replaced_atom_Å": {"S": [2.34, 2.34, 2.34], "Se": [2.42]}, "by_charge": {"+1": {"nearest_atoms_Å": {"S": [2.34, 2.35, 2.35], "Se": [2.44]}, "guest_off_its_site_Å": 0.02, "largest_move_of_a_host_atom_Å": 0.06, "the_cell's_moment_μB": 2, "moment_on_the_guest_μB": 1.88, "highest_filled_orbital": {"eV": -0.17, "percent_on_the_guest": 67}, "lowest_empty_orbital": {"eV": 1.57, "percent_on_the_guest": 79}}, "0": {"nearest_atoms_Å": {"S": [2.41, 2.42, 2.44], "Se": [2.54]}, "guest_off_its_site_Å": 0.18, "largest_move_of_a_host_atom_Å": 0.2, "the_cell's_moment_μB": 3, "moment_on_the_guest_μB": 2.51, "highest_filled_orbital": {"eV": 1.45, "percent_on_the_guest": 81}, "lowest_empty_orbital": {"eV": 2.65, "percent_on_the_guest": 80}}}}, "HSE06": {"moments_and_shares": "Hirshfeld's and Voronoi's, in our DFT code", "nearest_atoms_of_the_replaced_atom_Å": {"S": [2.34, 2.34, 2.34], "Se": [2.42]}, "by_charge": {"+1": {"nearest_atoms_Å": {"S": [2.32, 2.32, 2.32], "Se": [2.42]}, "guest_off_its_site_Å": 0.03, "largest_move_of_a_host_atom_Å": 0.05, "the_cell's_moment_μB": 2, "moment_on_the_guest_μB": 1.9, "highest_filled_orbital": {"eV": -0.55, "percent_on_the_guest": 12}, "lowest_empty_orbital": {"eV": 2.51, "percent_on_the_guest": 64}}, "0": {"nearest_atoms_Å": {"S": [2.4, 2.4, 2.42], "Se": [2.51]}, "guest_off_its_site_Å": 0.17, "largest_move_of_a_host_atom_Å": 0.17, "the_cell's_moment_μB": 3, "moment_on_the_guest_μB": 2.64, "highest_filled_orbital": {"eV": 1.09, "percent_on_the_guest": 63}, "lowest_empty_orbital": {"eV": 3.68, "percent_on_the_guest": 55}}}}, "DD-RSH-CAM": {"moments_and_shares": "Hirshfeld's and Voronoi's, in our DFT code", "nearest_atoms_of_the_replaced_atom_Å": {"S": [2.34, 2.34, 2.34], "Se": [2.42]}, "by_charge": {"+1": {"nearest_atoms_Å": {"S": [2.32, 2.32, 2.32], "Se": [2.42]}, "guest_off_its_site_Å": 0.02, "largest_move_of_a_host_atom_Å": 0.05, "the_cell's_moment_μB": 2, "moment_on_the_guest_μB": 1.92, "highest_filled_orbital": {"eV": -0.57, "percent_on_the_guest": 0}, "lowest_empty_orbital": {"eV": 3.44, "percent_on_the_guest": 61}}, "0": {"nearest_atoms_Å": {"S": [2.41, 2.41, 2.43], "Se": [2.52]}, "guest_off_its_site_Å": 0.17, "largest_move_of_a_host_atom_Å": 0.19, "the_cell's_moment_μB": 3, "moment_on_the_guest_μB": 2.7, "highest_filled_orbital": {"eV": 0.57, "percent_on_the_guest": 51}, "lowest_empty_orbital": {"eV": 4.65, "percent_on_the_guest": 37}}}}}, "structure": {"host": {"relaxed_in": "r²SCAN", "relaxed_by": "our DFT code", "cell": {"a": 5.459}, "sites": [["Zn", "4e", 0.2564, 0.2564, 0.2564], ["Se", "1a", 0, 0, 0], ["S", "3c", 0, 0.5, 0.5]], "starting_structure": "an ordered model of a disordered alloy, made by putting other elements into a structure from the Materials Project or the Crystallography Open Database and relaxing it with the learned potential PET-OMat"}, "defect_in_r²SCAN": {"supercell_vectors_Å": [[-5.459, -5.459, 5.459], [-5.459, 5.459, 5.459], [-5.459, 0.0, -10.918]], "the_16_nearest_atoms_from_the_guest_by_charge_Å": {"+1": [["S", 1.32, -1.41, 1.33], ["S", -1.42, 1.32, 1.32], ["S", 1.33, 1.32, -1.41], ["Se", -1.41, -1.41, -1.4], ["Zn", 0.02, 2.67, 2.68], ["Zn", 2.68, 2.68, 0.03], ["Zn", 2.69, 0.01, 2.69], ["Zn", -0.06, 2.67, -2.84], ["Zn", 2.67, -2.84, -0.02], ["Zn", 2.68, -0.05, -2.85], ["Zn", -2.85, 2.67, -0.05], ["Zn", -0.03, -2.84, 2.68], ["Zn", -2.85, -0.04, 2.68], ["Zn", 0.0, -2.83, -2.83], ["Zn", -2.84, 0.02, -2.83], ["Zn", -2.84, -2.83, 0.01]], "0": [["S", -1.55, 1.2, 1.41], ["S", 1.44, 1.17, -1.55], ["S", 1.35, -1.58, 1.28], ["Se", -1.4, -1.55, -1.44], ["Zn", -0.02, 2.49, 2.64], ["Zn", 2.69, 2.49, -0.06], ["Zn", 2.66, -0.18, 2.62], ["Zn", 0.0, 2.48, -2.87], ["Zn", -2.85, 2.5, -0.05], ["Zn", -2.88, -0.21, 2.68], ["Zn", 0.01, -2.97, 2.6], ["Zn", 2.72, -0.2, -2.92], ["Zn", 2.66, -2.98, -0.05], ["Zn", -2.81, -0.18, -2.85], ["Zn", -2.79, -2.96, -0.06], ["Zn", -0.02, -2.96, -2.83]]}}}, "notes": {"on all the methods": ["Charges from +3 to −3 were calculated, in a supercell of 48 atoms whose images lie 9.5 Å apart. There, at one mean-value k-point, away from Γ, VASP relaxed 65 defect structures with PBEsol, and then, with r²SCAN, the best at each charge that the defect held. A relaxation stops, often at its first step in the second functional, once it is predicted to gain under 4 meV more in the first or 8 meV in the second (16 after its first step), and that gain is counted. One that runs out of steps may have up to 50 meV left. The size correction (after Kumagai and Oba) uses a static permittivity of 8.8. Of the structures in PBEsol, 16 began from random distortions, at charges of +2, +1, 0 and −1. Where PBEsol left other forms near the best there, the lowest few were relaxed in r²SCAN too. Last, nine in PBEsol began from the best structure of a nearby charge. That stage found no clearly lower state that is counted.", "Only the nearest neighbours are listed, so longer bonds may be left out.", "Every value leaves out spin–orbit coupling, which in r²SCAN narrows the host's gap by 0.05 eV (2%).", "The host was relaxed with its symmetry kept. On a coarser k-mesh that both codes took, VASP's gap with the supercell's PAW files differs from our DFT code's in HSE06 by −0.020 eV (−0.7%), and in DD-RSH-CAM by −0.018 eV (−0.5%).", "DD-RSH-CAM's share of exact exchange comes from the electronic permittivity in r²SCAN, and wasn't made self-consistent. Fitted to the screening in the random-phase approximation on r²SCAN's bands, its inverse range is 1.28 Å⁻¹.", "The search can still miss a lower structure. In 91 settled defects of a random sample, twelve further random starting structures at each charge that they held lowered the least energy at some Fermi level by over 0.1 eV in 11, in r²SCAN's first supercell. The median of those falls was 0.4 eV (17% of the gap), and the largest 1.9 eV. Counting unstable charges too, 27 of 424 states fell by over 0.1 eV. This record's values include no such further random structures.", "To scale any error here, 0.1 eV is 3.3% of this crystal's gap in HSE06. The tests and other runs of ours that the methods' notes cite mostly used earlier builds of the programs."], "on r²SCAN": ["Aligned by the mean electrostatic potential, HSE06's valence-band top lies 0.42 eV below r²SCAN's, and its conduction-band bottom 0.22 eV above r²SCAN's, whose gap is 2.40 eV with the supercell's settings. Unless it is said below, a deep level stays put while those edges move, so its depth changes by that edge's shift.", "With r²SCAN, VASP also relaxed the states that are stable or nearly so in a larger supercell, of 96 atoms whose images lie 13.4 Å apart, and corrected them likewise. That changed their energies by −0.11 eV at +2, −0.05 eV at +1, +0.01 eV at 0 and −0.05 eV at −1. The results include those changes, while the structures and the relaxation that follows a capture are the first cell's. Any other charge takes the change of the nearest one that was repeated. Counting from the valence-band top, the first cell alone gave (+1/0) at 1.71 eV.", "No negative state was found to be stable in the gap (though the crossing (0/−1) lies only 0.17 eV inside the conduction band).", "At a charge of +1, with two unpaired electrons and 91% of the atoms' spin on one V, it has 3 S at 2.35 Å and 1 Se at 2.44 Å, where Zn had 3 S at 2.34 Å and 1 Se at 2.42 Å. At a charge of 0, with three unpaired electrons and 93% of the atoms' spin on one V, it has 3 S at 2.41 to 2.44 Å and 1 Se at 2.54 Å, where Zn had 3 S at 2.34 Å and 1 Se at 2.42 Å.", "These energies put the crystal 8 meV per atom above its competing phases of other formulas, which is within the functional's error, so it is taken as level with them, which narrows the chemical potentials' range or fixes them.", "The atoms then move, by 2.5 amu^½ Å in mass-weighted distance, and give 0.47 eV to phonons, so the emission peaks at 1.30 eV. Of that relaxation, 0.12 eV is the correction for the cell's size, mostly for the ions' polarisation beyond it. The motion and its forces are only those within the cell. By the forces that set off that motion, the phonons' mean energy is 31 meV, and so the Huang–Rhys factor is 15. That makes the band 0.29 eV wide at half its height in the cold, and 0.39 eV at 300 K. The two states' parabolas cross 0.89 eV up, which is the classical barrier to capture without light. Any error in HSE06's gap passes into these energies. Stiff modes rule the phonons' mean energy, so the Huang–Rhys factor is a lower bound. This isn't the light of a transition within V's own d or f shells, which wasn't calculated. In our tests of an earlier version of this method in GaN, emission peaks were 0.15 to 0.9 eV too low, or 4 to 26% of its gap.", "Where V has a partly filled d or f shell, its levels are less sure, since r²SCAN misplaces such a shell.", "With the Fermi level at the valence-band top, the formation energy is 11.97 eV at a charge of −3. By these runs that charge is never stable, and in a larger cell the defect may not keep it.", "With the Fermi level less than 0.44 eV above the valence-band top its energy is below zero, so it would form until it had pushed the Fermi level back.", "The size correction reaches 1.8 eV in the first supercell, so the energy at a charge of +3 is less sure. HSE06 often makes so wide a gap too narrow, by a few tenths of an eV or, in the widest, by over 2 eV, so levels may lie further from one edge or both than is given, and one just inside the true gap may be missed. The edges' error also passes into the formation energies of charged states, and of those with a shallow or localised carrier.", "The chemical potentials rest on energies at 0 K in r²SCAN, by our DFT code, of the elements, the host and any competing phases, each relaxed within its symmetry and searched for lower magnetic states in small cells. Those phases were picked from lists of known and predicted crystals by earlier calculations and learned potentials' estimates, so one may have been missed. Unmeasured cells that seem to be only the host with a little of the guest weren't counted.", "The formation energy depends only on the difference between the two chemical potentials, and other pairs may give the same."], "on HSE06": ["Our DFT code then relaxed the perfect cell and seven of the defect's structures in HSE06, on the same lattice. The perfect cell's atoms hardly moved. The valence-band top and the gap of 3.03 eV are HSE06's by our DFT code for the crystal's own cell, whose atoms were relaxed likewise, but on a k-mesh and with its symmetry kept. That hardly changed the gap.", "At each structure's end our DFT code searched for a lower electronic state, with the net spin free. The atoms were held in that search, so it can miss a state that is lower only once they have moved. For the states that count it found none more than 0.03 eV lower.", "With r²SCAN, VASP also relaxed the states that are stable or nearly so in a larger supercell, of 96 atoms whose images lie 13.4 Å apart, and corrected them likewise. That changed their energies by −0.11 eV at +2, −0.05 eV at +1, +0.01 eV at 0 and −0.05 eV at −1. HSE06 wasn't run in that cell, and its energies at those charges are given the same changes. Any other charge takes the change of the nearest one that was repeated.", "As the Fermi level rises through the gap, the defect's charge goes from +1 to 0. (+1/0) lies 1.62 eV above the valence-band top and 1.42 eV below the conduction-band bottom. No negative state was found to be stable in the gap (though the crossing (0/−1) lies only 0.27 eV inside the conduction band).", "At a charge of +1, with two unpaired electrons and 95% of the atoms' spin on one V, it has 3 S at 2.32 Å and 1 Se at 2.42 Å, where Zn had 3 S at 2.34 Å and 1 Se at 2.42 Å. At a charge of 0, with three unpaired electrons and 88% of the atoms' spin on one V, it has 3 S at 2.41 Å and 1 Se at 2.51 Å, where Zn had 3 S at 2.34 Å and 1 Se at 2.42 Å.", "The defect's own relaxation in HSE06 gained 0.04 eV at +3, 0.01 eV at +2, 0.01 eV at +1, 0.01 eV at 0, 0.01 eV at −1, 0.02 eV at −2 and 0.01 eV at −3.", "At a charge of 0 the defect can capture a hole from the valence-band top, which frees 1.62 eV. The atoms then move, by 2.4 amu^½ Å in mass-weighted distance, and give 0.45 eV to phonons, so the emission peaks at 1.17 eV. Of that relaxation, 0.13 eV is the correction for the cell's size, mostly for the ions' polarisation beyond it. The motion and its forces are only those within the cell. By the forces that set off that motion, the phonons' mean energy is 33 meV, and so the Huang–Rhys factor is 14. That makes the band 0.29 eV wide at half its height in the cold, and 0.38 eV at 300 K. The two states' parabolas cross 0.76 eV up, which is the classical barrier to capture without light. Any error in HSE06's gap passes into these energies. Stiff modes rule the phonons' mean energy, so the Huang–Rhys factor is a lower bound. This isn't the light of a transition within V's own d or f shells, which wasn't calculated. This hybrid's light, as it's calculated here, wasn't checked against measurement.", "Where V has a partly filled d or f shell, its levels are less sure, since its starting structures and spins come from semilocal functionals, and a hybrid too can misplace such a shell.", "HSE06 often makes so wide a gap too narrow, by a few tenths of an eV or, in the widest, by over 2 eV, so levels may lie further from one edge or both than is given, and one just inside the true gap may be missed."], "on DD-RSH-CAM": ["Our DFT code then relaxed the perfect cell and seven of the defect's structures in DD-RSH-CAM, on the same lattice. The perfect cell's atoms hardly moved. The valence-band top and the gap of 3.71 eV are DD-RSH-CAM's by our DFT code for the crystal's own cell, whose atoms were relaxed likewise, but on a k-mesh and with its symmetry kept. That widened the gap by 0.01 eV. DD-RSH-CAM's share of exact exchange falls from 100% at short range to 18% at long range, which is the inverse of the crystal's electronic permittivity, and is half way between at 0.4 Å.", "At each structure's end our DFT code searched for a lower electronic state, with the net spin free. The atoms were held in that search, so it can miss a state that is lower only once they have moved. For the states that count it found none more than 0.03 eV lower.", "With r²SCAN, VASP also relaxed the states that are stable or nearly so in a larger supercell, of 96 atoms whose images lie 13.4 Å apart, and corrected them likewise. That changed their energies by −0.11 eV at +2, −0.05 eV at +1, +0.01 eV at 0 and −0.05 eV at −1. DD-RSH-CAM wasn't run in that cell, and its energies at those charges are given the same changes. Any other charge takes the change of the nearest one that was repeated.", "As the Fermi level rises through the gap, the defect's charge goes from +1 to 0. (+1/0) lies 1.83 eV above the valence-band top and 1.88 eV below the conduction-band bottom. No negative state was found to be stable in the gap (though the crossing (0/−1) lies only 0.20 eV inside the conduction band).", "That puts (+1/0) 1.27 eV below HSE06's conduction-band bottom.", "At a charge of +1, with two unpaired electrons and 96% of the atoms' spin on one V, it has 3 S at 2.32 Å and 1 Se at 2.42 Å, where Zn had 3 S at 2.34 Å and 1 Se at 2.42 Å. At a charge of 0, with three unpaired electrons and 90% of the atoms' spin on one V, it has 3 S at 2.42 Å and 1 Se at 2.52 Å, where Zn had 3 S at 2.34 Å and 1 Se at 2.42 Å.", "The defect's own relaxation in DD-RSH-CAM gained 0.10 eV at +3, 0.02 eV at +2, 0.01 eV at +1, 0.01 eV at 0, 0.04 eV at −1, 0.06 eV at −2 and 0.05 eV at −3.", "At a charge of +1 the defect can capture an electron from the conduction-band bottom, which frees 1.88 eV. The atoms then move, by 2.5 amu^½ Å in mass-weighted distance, and give 0.51 eV to phonons, so the emission peaks at 1.37 eV. Of that relaxation, 0.13 eV is the correction for the cell's size, mostly for the ions' polarisation beyond it. The motion and its forces are only those within the cell. By the forces that set off that motion, the phonons' mean energy is 36 meV, and so the Huang–Rhys factor is 14. That makes the band 0.32 eV wide at half its height in the cold, and 0.41 eV at 300 K. The two states' parabolas cross 0.93 eV up, which is the classical barrier to capture without light. Any error in DD-RSH-CAM's gap passes into these energies. Stiff modes rule the phonons' mean energy, so the Huang–Rhys factor is a lower bound. This isn't the light of a transition within V's own d or f shells, which wasn't calculated. This hybrid's light, as it's calculated here, wasn't checked against measurement.", "Where V has a partly filled d or f shell, its levels are less sure, since its starting structures and spins come from semilocal functionals, and a hybrid too can misplace such a shell."]}, "run_times": ["HSE06 single point, with a search for lower states, in our DFT code, 2 runs (48 atoms): 119 to 169 s each on 8 vCPUs (AMD EPYC).", "HSE06 relaxation, with a search for lower states, in our DFT code, 8 runs (48 atoms): 302 to 1,253 s each on 8 vCPUs (Intel Xeon).", "HSE06 band edges of the host in our DFT code, 2 runs (8 atoms): 8 to 19 s each on 16 vCPUs (AMD EPYC, Intel Xeon).", "HSE06 relaxation of the host's own cell in our DFT code (8 atoms): 12 s on 8 vCPUs (AMD EPYC).", "DD-RSH-CAM single point, with a search for lower states, in our DFT code, 2 runs (48 atoms): 456 to 2,673 s each on 8 vCPUs (Intel Xeon).", "DD-RSH-CAM relaxation, with a search for lower states, in our DFT code, 9 runs (48 atoms): 435 to 2,833 s each on 8 vCPUs (AMD EPYC, Intel Xeon).", "DD-RSH-CAM band edges of the host in our DFT code, 2 runs (8 atoms): 13 to 25 s each on 16 vCPUs (AMD EPYC, Intel Xeon).", "DD-RSH-CAM relaxation of the host's own cell in our DFT code (8 atoms): 11 s on 8 vCPUs (AMD EPYC).", "HSE06 single point of a reference in our DFT code, 2 runs (1 to 2 atoms): 14 to 20 s each on 8 vCPUs (AMD EPYC).", "r²SCAN single point, with a search for lower states, in our DFT code, 3 runs (48 atoms): 29 to 155 s each on 8 vCPUs (AMD EPYC).", "r²SCAN single point of a reference in our DFT code, 2 runs (1 to 2 atoms): 4 s each on 8 vCPUs (AMD EPYC)."]}